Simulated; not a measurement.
{"subject": "Segregation of Cl in place of Si to the (211) twin boundary of WSi2 (C11b)", "series": ["Guests in place of Si at the (211) twin boundary of WSi2 (C11b), in which the guest changes", "Cl in place of Si at the grain boundaries of WSi2 (C11b), in which the boundary changes"], "method": "Plane-wave PAW r²SCAN, at a cutoff of 360 eV, with no spin–orbit coupling, zero-point energy or entropy. The periodic cell has 162 sites and one guest for every 0.85 nm² of the boundary, 8.4 Å from its images. Its size is fixed, and its second boundary, whose atoms are held, is 12.9 Å away. The learned potential PET-MAD proposed forms at the boundary from 47 starts. r²SCAN relaxed 6 of those forms, mostly the likeliest to be lowest. The perfect crystal, in a cell of 81 sites, was searched likewise. Throughout, the perfect crystal included, the guest replaces one Si atom. It may prefer another sort of site, which isn't compared here. A guest beside a vacancy wasn't tried, and a large one may lie lower there. Relaxations ran to 0.015 eV/Å, looser than the program's default, on 4 k-points with a Gaussian smearing of 0.25 eV. Each energy is a single point on 27 k-points, at a smearing of 0.15 eV, with a search for lower electronic states, extrapolated to no smearing. In those the program solves a few k-points and interpolates to the rest, which isn't its default, and the search's trials take a coarser mesh. The other cells' meshes are about as dense. The other methods are such single points on r²SCAN's lowest structures, scaled to their own volume of WSi2: PBEsol (390 eV, lengths × 0.9988) and RPBE (390 eV, lengths × 1.011). Neighbours are an element's atoms up to 1.25 times as far as its nearest. A segregation energy is a form's energy less that of the guest's lowest form in the perfect crystal, so a negative one means that the boundary binds it. The perfect crystal's lowest form was also relaxed in r²SCAN in a cell of 432 sites. That changes its lowest energy by +0.04 eV in r²SCAN, +0.04 eV in PBEsol and +0.04 eV in RPBE, and the segregation energies count from there. Whether the guest would dissolve or precipitate isn't tested.", "known_errors": "In our tests on 6 cases in conducting compounds, twice the area moved the lowest segregation energy by 0.03 eV on average (3% of the mean size, and at most 0.05 eV), and the change in the work of separation by 0.02 eV on average (2% of the mean size, and at most 0.03 eV). Harder searches on other potentials found a form over 0.05 eV lower, in the bulk or at the boundary, in 1 of 20 random cases, and on the faces in 1 of 20. The wider cells were of NiAl, RuAl and TiN, the searches were in those, ZrN and TaN, and neither had a silicide or an antisite. In MoSi2 and WSi2 a defect's energy can converge slowly with the cell's size. So a weak binding's sign may differ at a lower coverage. ", "lab_check": "Too few measurements could be compared to pass or fail our segregation energies in conducting compounds. Against the only one, a loosely measured free energy in NiAl, r²SCAN bound the guest too strongly, by 438% of the measured size.", "clean_boundary": {"method": "r²SCAN", "crystal": "C11b", "disorientation_deg": 42.16, "energy_J_m2": 1.596, "excess_volume_A": 0.22, "work_of_separation_J_m2": 3.33, "roomiest_hole_radius_A": 2.23, "roomiest_hole_radius_in_the_bulk_A": 1.74, "repeat_in_coincidence_cells": 1, "found_by": "A search of 1,173 trials on interatomic potentials, ranked by the learned PET-MAD, varied the grains' slide, the boundary's number of atoms and its repeat, at the crystal's composition. r²SCAN relaxed the lowest candidates, and this is the lowest of those that ended soundly, or the simplest that ties with it."}, "in_the_perfect_crystal": [{"form": "in place of Si", "r²SCAN": {"site_without_the_guest": {"neighbours": "9 Si at a mean 2.88 Å and 5 W at a mean 2.61 Å", "Voronoi_volume_A3": 13.4}, "guest_to_neighbours_A": {"W": [2.4, 2.79, 2.79, 2.79, 2.79], "Si": [2.63, 2.63, 2.63, 2.63, 2.82, 3.2, 3.2, 3.2, 3.2]}, "guest_Voronoi_volume_A3": 14.4, "largest_move_of_the_host_A": 0.11, "guest_Bader_charge_e": -0.72}}], "at_the_boundary": [{"form": "in place of Si, on the plane (the roomiest site)", "such_places_per_nm2": 3.51, "r²SCAN": {"site_without_the_guest": {"neighbours": "7 Si at a mean 2.82 Å and 6 W at a mean 2.87 Å", "Voronoi_volume_A3": 15.3}, "guest_off_that_site_A": 0.34, "guest_to_neighbours_A": {"W": [2.38, 2.38, 2.94], "Si": [2.64, 2.64, 2.77, 2.77, 2.87]}, "guest_Voronoi_volume_A3": 15.9, "largest_move_of_the_host_A": 0.17, "guest_Bader_charge_e": -0.7, "segregation_energy_eV": -1.97}}, {"form": "in place of Si, 1.2 Å from the plane", "such_places_per_nm2": 7.02, "r²SCAN": {"site_without_the_guest": {"neighbours": "5 Si at a mean 2.59 Å and 4 W at a mean 2.59 Å", "Voronoi_volume_A3": 13.9}, "guest_off_that_site_A": 0.41, "guest_to_neighbours_A": {"Si": [2.33, 2.49, 2.72, 2.83, 2.89], "W": [2.41, 2.55, 2.9]}, "guest_Voronoi_volume_A3": 15.0, "largest_move_of_the_host_A": 0.2, "guest_Bader_charge_e": -0.81, "segregation_energy_eV": -1.69}}, {"form": "in place of Si, on the plane (the tightest site)", "such_places_per_nm2": 3.51, "r²SCAN": {"site_without_the_guest": {"neighbours": "5 Si at a mean 2.59 Å and 4 W at a mean 2.48 Å", "Voronoi_volume_A3": 13.2}, "guest_to_neighbours_A": {"W": [2.37, 2.37, 2.51, 2.74], "Si": [2.46, 2.46, 2.9, 2.94, 2.94]}, "guest_Voronoi_volume_A3": 14.2, "largest_move_of_the_host_A": 0.16, "guest_Bader_charge_e": -0.87, "segregation_energy_eV": -0.82}}, {"form": "in place of Si, 2.5 Å from the plane", "such_places_per_nm2": 7.02, "r²SCAN": {"site_without_the_guest": {"neighbours": "8 Si at a mean 2.84 Å and 5 W at a mean 2.64 Å", "Voronoi_volume_A3": 13.9}, "guest_to_neighbours_A": {"W": [2.39, 2.59, 2.83, 2.94], "Si": [2.53, 2.65, 2.72, 2.84, 2.86, 3.03, 3.13]}, "guest_Voronoi_volume_A3": 14.9, "largest_move_of_the_host_A": 0.14, "guest_Bader_charge_e": -0.72, "segregation_energy_eV": -0.75}}, {"form": "in place of Si, 2.0 Å from the plane", "such_places_per_nm2": 7.02, "r²SCAN": {"site_without_the_guest": {"neighbours": "5 Si at a mean 2.57 Å and 5 W at a mean 2.61 Å", "Voronoi_volume_A3": 13.4}, "guest_off_that_site_A": 0.52, "guest_to_neighbours_A": {"Si": [2.34, 2.64, 2.77, 2.89], "W": [2.56, 2.57, 2.59, 2.99, 3.12]}, "guest_Voronoi_volume_A3": 15.6, "largest_move_of_the_host_A": 0.3, "guest_Bader_charge_e": -0.77, "segregation_energy_eV": -0.15}}], "lowest_form": {"segregation_energy_eV": {"r²SCAN": -1.97, "PBEsol": -1.69, "RPBE": -1.72}, "agreement": "The methods agree on the sign. In r²SCAN, PBEsol and RPBE the boundary binds the guest. They span 0.28 eV, or 14% of the largest."}, "cohesion": {"method": "The cell is parted at the weakest cut that was found for the clean boundary (others may be as weak) by 13 Å of vacuum, with a dipole correction, and relaxed. The change in the work of separation is the guest's energy on the faces less that in its lowest form at the boundary (Rice and Wang's measure), so a positive one strengthens it and a negative one embrittles it. This is ideal brittle parting, with no plasticity, and it matters only as far as the guest gathers there. r²SCAN relaxed 3 of the potential's forms on the faces.", "lab_check": "Too few measurements could be compared to pass or fail our changes to cohesion in conducting compounds. r²SCAN had the right sign for 0 of 2 guests that mechanical tests find to strengthen NiAl's boundaries, or for 2 of 2 with the guest left where the cut finds it. No other compound was checked.", "with_the_guest_in_its_lowest_form_on_or_just_under_either_face": {"form": "in place of Si, 0.6 Å beyond the outermost plane of a face that ends in Si", "r²SCAN": {"site_without_the_guest": {"neighbours": "2 Si at a mean 2.52 Å and 3 W at a mean 2.58 Å"}, "guest_off_that_site_A": 1.48, "guest_to_neighbours_A": {"W": [2.45, 2.61]}, "largest_move_of_the_host_A": 0.09, "guest_Bader_charge_e": -0.63, "change_in_work_function_eV": -0.1, "segregation_energy_eV": -5.62}, "change_in_work_of_separation_eV_per_guest": {"r²SCAN": -3.64, "PBEsol": -3.26, "RPBE": -3.47}, "at_this_coverage": {"r²SCAN": {"J_m2": -0.68, "percent_of_the_clean_work": -20.5}}, "agreement": "The methods agree on the sign. In r²SCAN, PBEsol and RPBE it lowers the work of separation of the boundary. They span 0.38 eV, or 10% of the largest."}, "with_the_guest_left_where_that_cut_finds_it": {"form": "1.5 Å beyond the outermost plane of a face that ends in Si, with one Si site left empty on the other face", "r²SCAN": {"site_without_the_guest": {"neighbours": "4 Si at a mean 2.55 Å and 4 W at a mean 2.62 Å"}, "guest_to_neighbours_A": {"Si": [2.21], "W": [2.54]}, "largest_move_of_the_host_A": 0.19, "guest_Bader_charge_e": -0.72, "change_in_work_function_eV": -0.13, "segregation_energy_eV": -4.69}, "change_in_work_of_separation_eV_per_guest": {"r²SCAN": -2.72, "PBEsol": -2.27, "RPBE": -2.64}, "at_this_coverage": {"r²SCAN": {"J_m2": -0.51, "percent_of_the_clean_work": -15.3}}, "agreement": "The methods agree on the sign. In r²SCAN, PBEsol and RPBE it lowers the work of this parting, which isn't the easiest. They span 0.45 eV, or 17% of the largest."}}, "structure": {"about": "The lowest form at the boundary, relaxed in r²SCAN, in Å, from the guest outwards. The boundary is normal to z.", "cell": [[9.336, 3.967, 0.0], [-2.873, 7.935, 0.0], [0.0, 0.0, 25.862]], "atoms": "Cl 0.00 0.00 0.00; W -1.50 0.95 1.59; W -1.50 0.95 -1.60; Si -1.61 -1.72 1.20; Si -1.61 -1.72 -1.20; Si 0.72 2.38 1.23; Si 0.72 2.38 -1.23; Si 2.53 -1.36 0.00; W 0.56 -2.88 0.00; W 2.79 1.20 0.00; Si 1.36 -1.84 2.42; Si 1.36 -1.84 -2.42; W 1.40 0.74 3.00; W 1.40 0.74 -3.00; Si -0.73 -0.69 3.41; Si -0.73 -0.69 -3.41; Si -2.49 2.62 0.00; Si 3.49 -0.41 1.98; Si 3.49 -0.41 -1.98; Si -3.67 -0.42 -2.00; Si -3.67 -0.42 1.99; Si -1.49 3.54 1.99; Si -1.49 3.54 -1.99; Si -0.77 1.87 3.88; Si -0.77 1.87 -3.88; W -0.76 -3.25 2.95; W -0.76 -3.25 -2.96; Si -1.87 -4.09 0.00; Si 2.49 3.88 0.00; W -4.48 1.14 0.00; Si 3.50 2.13 2.46; Si 3.50 2.13 -2.46; Si -4.61 -1.37 0.00; Si -3.69 2.13 2.44; Si -3.69 2.13 -2.44; W 3.54 -3.02 1.58; W 3.54 -3.02 -1.58; Si 1.41 3.30 3.44; Si 1.41 3.30 -3.44; W -3.69 -3.05 -1.59; W -3.70 -3.05 1.59; W -2.91 0.47 4.33; W -2.91 0.47 -4.33; Si -2.93 -2.11 3.87; Si -2.93 -2.11 -3.87; Si 2.11 -0.95 4.84; Si 2.11 -0.95 -4.84; Si -0.05 -2.37 5.26; W -0.06 0.20 5.77; Si -0.05 -2.37 -5.27; W -0.06 0.20 -5.77; Si 2.10 1.60 5.28; Si 2.10 1.60 -5.28; W 2.10 -3.50 4.35; W 2.10 -3.50 -4.35; Si 5.70 -1.64 1.23; Si 5.70 -1.64 -1.23; W 4.26 0.46 4.35; W 4.26 0.46 -4.36; Si 4.25 -2.10 3.87; Si 4.25 -2.10 -3.87; Si -2.91 3.02 4.84; Si -2.91 3.02 -4.84; Si -2.91 -4.65 -3.43; Si -2.91 -4.65 3.43; W 3.56 4.69 2.98; W 3.56 4.69 -2.98; Si -2.20 -1.20 6.23; Si -2.19 -1.20 -6.24; Si -0.04 2.77 6.24; Si -0.04 2.77 -6.24; Si 4.27 3.02 4.84; Si 4.27 3.02 -4.85; Si -2.21 1.34 6.70; Si -2.20 1.34 -6.70; W -2.20 -3.77 5.77; W -2.20 -3.77 -5.77; W 2.11 4.17 5.78; W 2.11 4.17 -5.78; Si -5.08 1.59 5.28; Si -5.08 1.60 -5.28; W 2.83 -0.06 7.17; W 2.83 -0.06 -7.17; Si 2.82 -2.63 6.70; Si 2.82 -2.63 -6.70; Si 0.68 -1.46 7.66; Si 0.68 -1.46 -7.67; Si 4.98 -1.20 6.24; Si 4.98 -1.20 -6.24; Si 0.66 1.08 8.09; Si 0.67 1.08 -8.09; W 0.67 -4.03 7.17; W 0.67 -4.03 -7.17; W -4.35 -0.06 7.16; W -4.35 -0.06 -7.17; Si -4.36 -2.63 6.70; Si -4.36 -2.63 -6.70; Si 2.83 2.51 7.67; Si 2.83 2.51 -7.67; Si -1.49 -2.88 8.09; Si -1.49 -2.88 -8.09; W -1.48 -0.33 8.59; W -1.48 -0.33 -8.59; Si -4.35 2.51 7.66; Si -4.35 2.51 -7.67; W 0.67 3.64 8.59; W 0.67 3.64 -8.59; Si -1.48 2.24 9.07; Si -1.48 2.24 -9.07; Si 3.55 -1.72 9.07; Si 3.55 -1.72 -9.07; Si -3.63 -1.73 9.07; Si -3.63 -1.73 -9.07; Si 2.82 5.05 8.09; Si 2.82 5.05 -8.10; W 1.38 -0.59 9.98; W 1.38 -0.59 -9.98; Si 1.37 -3.16 9.51; Si 1.37 -3.16 -9.51; Si 3.52 0.81 9.51; Si 3.52 0.81 -9.51; Si -3.66 0.81 9.51; Si -3.66 0.81 -9.51; W -3.64 -4.30 8.59; W -3.64 -4.30 -8.59; Si -0.73 -1.99 10.48; Si -0.73 -1.99 -10.49; Si 1.42 1.97 10.49; Si 1.42 1.97 -10.49; Si -0.75 0.55 10.94; Si -0.75 0.55 -10.94; W -0.78 -4.55 9.97; W -0.78 -4.55 -9.98; W 3.53 3.38 9.97; W 3.53 3.38 -9.98; W -2.91 -0.82 11.36; W -2.91 -0.82 -11.36; W -0.75 3.15 11.36; W -0.75 3.15 -11.36; Si -2.91 -3.42 10.94; Si -2.91 -3.42 -10.94; Si 1.40 4.52 10.94; Si 1.40 4.52 -10.94; Si 2.09 -2.21 11.72; Si 2.09 -2.21 -11.72; Si -5.76 1.97 10.49; Si -5.76 1.97 -10.49; W 4.28 -0.82 11.36; W 4.28 -0.82 -11.36; Si -2.94 1.76 11.72; Si -2.94 1.76 -11.72; Si 4.24 1.76 11.72; Si 4.24 1.76 -11.72; W 0.03 -1.01 12.93; Si 0.21 1.48 12.93; Si 2.44 0.21 12.93; Si -1.94 -2.49 12.93; W 2.19 2.95 12.93; Si 0.29 -3.76 12.93; Si -4.74 0.21 12.93; W -2.12 -4.98 12.93; Si 2.36 5.45 12.93"}, "run_times": ["relaxations with the learned potential PET-MAD, which propose the guest's sites, 3 runs (81 to 162 atoms): 63 to 499 s each on 16 vCPUs (AMD EPYC).", "r²SCAN relaxation, 17 runs (81 to 162 atoms): 36 to 1,161 s each on 8 vCPUs (AMD EPYC, Intel Xeon).", "r²SCAN single point, with a search for lower electronic states, in the DFT code, 4 runs (81 atoms): 214 to 284 s each on 8 vCPUs (AMD EPYC).", "PBEsol stresses of the perfect crystal, for its lattice, in the DFT code (3 atoms): 22 s on 16 vCPUs (AMD EPYC).", "PBEsol single point, with a search for lower electronic states, in the DFT code, 4 runs (81 atoms): 112 to 175 s each on 8 vCPUs (AMD EPYC).", "RPBE stresses of the perfect crystal, for its lattice, in the DFT code (3 atoms): 25 s on 16 vCPUs (AMD EPYC).", "RPBE single point, with a search for lower electronic states, in the DFT code, 4 runs (81 atoms): 104 to 195 s each on 8 vCPUs (AMD EPYC).", "r²SCAN single point, with a search for lower electronic states, in the DFT code, 6 runs (162 atoms): 324 to 602 s each on 16 vCPUs (AMD EPYC).", "PBEsol single point, with a search for lower electronic states, in the DFT code, 2 runs (162 atoms): 260 to 320 s each on 16 vCPUs (AMD EPYC, Intel Xeon).", "RPBE single point, with a search for lower electronic states, in the DFT code, 2 runs (162 atoms): 255 to 1,212 s each on 16 vCPUs (AMD EPYC, Intel Xeon).", "r²SCAN single point, with a search for lower electronic states, in the DFT code, 3 runs (162 atoms): 34 to 43 s each on one H200.", "PBEsol single point, with a search for lower electronic states, in the DFT code, 3 runs (162 atoms): 22 to 29 s each on one H200.", "RPBE single point, with a search for lower electronic states, in the DFT code, 3 runs (162 atoms): 26 to 34 s each on one H200.", "r²SCAN relaxation (432 atoms): 26 s on one H100.", "r²SCAN single point, with a search for lower electronic states, in the DFT code, 2 runs (432 atoms): 44 to 55 s each on one H100.", "PBEsol single point, with a search for lower electronic states, in the DFT code, 2 runs (432 atoms): 23 to 32 s each on one H100.", "RPBE single point, with a search for lower electronic states, in the DFT code, 2 runs (432 atoms): 29 to 35 s each on one H100."]}